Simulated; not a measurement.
{"formula": "KFe3F9", "space_group": "Amm2", "property": "band gap", "method": {"name": "HSE06, without phonons or spin–orbit coupling", "program": "dft", "known_error": "In our tests on 44 magnetic insulators of 3d metals, HSE06 missed the measured gap, mostly an edge of absorption, by 0.7 eV on average, and was usually too wide."}, "notes": ["Whether the gap is direct is judged in the zone of the magnetic cell, which is twice as large as the crystal's primitive cell and folds its bands.", "HSE06 can hold up moments and open a false gap in a compound that is really a metal, as many with one d electron or a mixed valence are.", "The remaining notes are on the crystal's structure and ground state.", "r²SCAN+U can choose the wrong magnetic order, or give one to a crystal that really has none.", "With a U, an order of the d orbitals can distort a crystal far more than it really does."], "values": {"band_gap_eV": 1.17, "gap_type": "direct", "least_direct_gap_eV": 1.17, "sizes_of_the_largest_moments_within_atomic_spheres_μB": {"Fe": 4.07, "F": 0.1}}, "structure": {"cell": {"a": 3.902, "b": 12.989, "c": 7.627}, "sites": [["K", "2a", 0, 0, 0], ["Fe", "2b", 0.5, 0, 0.3965], ["Fe", "4e", 0.5, 0.2485, 0.6402], ["F", "2a", 0, 0, 0.3682], ["F", "4d", 0, 0.2456, 0.1383], ["F", "4e", 0.5, 0.1042, 0.1728], ["F", "4e", 0.5, 0.1056, 0.6014], ["F", "4e", 0.5, 0.2209, 0.8897]], "relaxed_in": "r²SCAN+U (U = 2.5 eV on Fe)", "starting_structure": "a guess, made by putting other elements into a known structure and scaling its cell"}, "ground_state": {"method": "r²SCAN+U", "program": "dft", "energy_above_hull_meV_per_atom": 19, "band_gap_eV": 0.59, "magnetic_order": "antiferromagnetic"}, "notes_on_the_results": {"notes": ["The remaining notes are on the crystal's structure and ground state.", "The crystal's relaxation began in space group P6/mmm with 13 atoms in the primitive cell, and didn't keep that symmetry."]}, "run_times": {"this_property": ["HSE06 single point with band energies (26 atoms, 16 k-points, bands at 4 k-points, spin-polarised): 2.8 min on 16 vCPUs (Intel Xeon)."]}}